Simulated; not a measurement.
{"formula": "La7Br12Cl", "space_group": "R-3", "property": "refractive index and optical absorption", "method": {"name": "r²SCAN+rVV10 by independent particles, moved to HSE06's gap, without excitons, local fields, phonons or spin–orbit coupling", "program": "dft", "known_error": "In our tests on 54 crystals with direct gaps over 1.2 eV, it missed the refractive index measured below the gap by 3% on average, while Abbe numbers were about a quarter too high, and absorption near the edge was often only half the measured."}, "notes": ["r²SCAN+rVV10 misplaces the f levels of La, so the transitions from or to them are unreliable."], "caution": "Some of these results are doubtful; see the notes after them.", "structure": {"cell": {"a": 14.992, "c": 10.11}, "sites": [["La", "3a", 0, 0, 0], ["La", "18f", 0.0447, 0.1635, 0.3341], ["Br", "18f", 0.0236, 0.589, 0.1644], ["Br", "18f", 0.053, 0.1951, 0.8474], ["Cl", "3b", 0, 0, 0.5]], "relaxed_in": "r²SCAN+rVV10", "starting_structure": "a calculated one from the Open Quantum Materials Database"}, "values": {"refractive_index_at_long_wavelengths": 4.62, "electronic_permittivity": 21.3, "refractive_index_at_589_nm": 1.19, "refractive_index_at_589_nm_by_polarisation": {"across c": 1.46, "along c": 0.7}, "birefringence_at_long_wavelengths": 3.543, "birefringence_at_589_nm": 0.762, "abbe_number": null, "onset_of_direct_absorption_at_1_per_μm_eV": 0.26, "onset_above_band_gap_eV": 0.0, "onset_of_direct_absorption_at_10_per_μm_eV": 0.36, "direct_absorption_at_589_nm_per_μm": 20, "efficiency_of_an_ideal_solar_cell_0.5_μm_thick_by_direct_absorption_percent": 3.5}, "ground_state": {"method": "r²SCAN+rVV10", "program": "dft", "energy_above_hull_meV_per_atom": 35, "magnetic_order": "none"}, "notes_on_the_results": {"notes": ["Every transition is moved up by 0.06 eV, which makes the least direct gap 0.26 eV, as in HSE06. That is also its band gap.", "The transition across r²SCAN+rVV10's least direct gap, at Γ, is weak: its Kane energy 2|p|²/m is 0.69 eV, as a mean over polarisations (0.00 across c and 2.1 along c). The first transition at that point whose mean Kane energy is 1 eV or more lies 1.38 eV higher. But absorption is strong just above that gap, so the transition across the least direct gap doesn't describe the edge.", "Some polarisation reaches 1 per μm at 0.26 eV, and at 0.60 eV all of them do, a spread of 0.34 eV. By axis, it is first reached at 0.60 eV across c and 0.26 eV along c.", "Up to 7 eV, the mean ε₂, smoothed by 0.1 eV, has peaks of 22 at 0.4 eV, 14 at 1.3 eV and 3.9 at 2.9 eV.", "Light of 589 nm lies above the direct gap, so the index there is the real part of a complex one, which we haven't tested and which can change fast with the wavelength. The mean index rises by 0.1008 from 656 to 486 nm, for an Abbe number of 2.2, which doesn't count, since the crystal absorbs at or near those wavelengths.", "Sunlight (AM1.5G) offers 69.0 mA/cm² above the band gap of 0.26 eV, of which a film 500 nm thick on a mirror, with no reflection at its front, absorbs 68.5. With only the radiative loss of a perfect absorber with that gap, a film's efficiency would be 3.5%.", "Where absorption is strong near so narrow a direct gap, a small error in that gap changes the index greatly, even at long wavelengths. So the index, the permittivity and any birefringence may be far off.", "The onsets share the error of HSE06's gap. In our tests on 27 semiconductors to which it gave under 1 eV, HSE06 missed the measured gap by 0.2 eV on average.", "The remaining notes are on the crystal's structure and ground state.", "In r²SCAN+rVV10, a gap as narrow as this crystal's is often half the real one, or less."]}, "run_times": {"this_property": ["HSE06 single point with band energies, 3 runs (20 atoms, 3×3×3 k-mesh, bands at 3 k-points): 26 to 31 s each on 32 vCPUs (Intel Xeon), summing to 86 s.", "r²SCAN+rVV10 single point with independent-particle optics (20 atoms, 4×4×4 k-mesh, 281 bands, k·p interpolation between the k-points): 73 s on 16 vCPUs (Intel Xeon).", "r²SCAN+rVV10 single point with independent-particle optics (20 atoms, 4×4×4 k-mesh, 1 k-point for the optics, 111 empty bands): 25 s on 16 vCPUs (Intel Xeon).", "Together these used 72 vCPU-minutes."]}}